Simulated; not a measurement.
{"formula": "Sc6Ga2N", "space_group": "Fm-3m", "property": "magnetic ground state among collinear orders", "method": {"name": "r²SCAN", "program": "dft", "known_error": "On metals with no moment on V to Ni or in an f shell in our tests, it told rightly whether a magnet has a net moment or is an antiferromagnet in 4 of 7, gave moments to 7 of 18 that have no magnetic order, and made weak magnets' moments several times too large. Its competing phases and elements may have used one too. Put on one zero, their energies agreed within 0.13 meV per atom in nine of ten, but about one magnetic run in fifty ended in another state."}, "notes": ["The moments are spins alone, and a site's is that within a sphere whose radius is about 0.4 of its atom's shortest bond."], "caution": "Some of these results are doubtful; see the notes after them.", "structure": {"cell": {"a": 8.777}, "sites": [["Sc", "24e", 0.2465, 0, 0], ["Ga", "8c", 0.25, 0.25, 0.25], ["N", "4a", 0, 0, 0]], "relaxed_in": "r²SCAN", "starting_structure": "a calculated one from the Alexandria database"}, "values": {"magnetic_order": "ferromagnetic", "kind_of_order_is_decided_in_this_method": false, "net_moment_μB_per_formula_unit": 1.11, "magnetisation_T": 0.077, "site_moments_μB": {"Sc": 0.08}, "spin_polarisation_at_fermi_level_percent": -4, "list_of_orders": [{"order": "parallel spins", "energy_meV_per_magnetic_atom": 0}, {"order": "no moments", "energy_meV_per_magnetic_atom": 3.9}]}, "ground_state": {"method": "r²SCAN", "program": "dft", "energy_above_hull_meV_per_atom": 67}, "notes_on_the_results": {"notes": ["By their coarse meshes of k-points, the list's energies can be several meV off.", "The polarisation is averaged over about 0.1 eV, and is negative since it favours the minority spin.", "The magnetic order is undecided, since the lowest states are too close to rank with confidence. One of them has no moments, and the values are for another. The pairs that N bridges at over 140° are Sc–N–Sc at 4.33 Å (180°). DFT often gives a metal weak moments that the real one lacks, so this one's may not be real.", "No state is clearly lower than this one, of those found from seven collinear starts. The list's distances and energies, per Sc, are from rougher runs with fewer k-points, on the structure relaxed from parallel spins. With the two compared states relaxed and with the full k-points, the best other state lies 0.7 meV per Sc higher. One rougher run, whose opposed spins are slight within the atomic spheres, ended 3.8 meV per Sc above parallel spins, and isn't counted among the other states."]}}